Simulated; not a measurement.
{"series": "elimination from an adsorbed fragment, as the reaction changes (crystal: Ge; face: (001)-2×1; cover of the other sites: H; bridging neighbouring atoms of two dimers in one row (Ge and Ge))", "what_changes": "the reaction", "about": "These values are gathered from the members' own records, and the series may have further members that aren't given here. A pair of members is compared in the methods that have both. The methods disagree on it if two put it in opposite orders, each by more than any stated margin, and it's otherwise too close to tell if one is within that margin. Signs are counted likewise. A percentage is null where the mean size is within the margin. Agreement between methods doesn't show that they're right.", "quantities": [{"quantity": "the barrier from the lowest earlier minimum on the surface to the saddle, in eV", "methods_and_checks": ["Plane-wave PAW DFT on slabs in the DFT code, with no zero-point terms. A learned potential proposed the structures, r²SCAN+rVV10 converged them, and any other method is a single point on those. This sort of step hasn't been checked against measurements. Where 17 of our saddles' energies from the gas were set against experiments, mostly for small molecules on silicon and metals, r²SCAN+rVV10 was off by 0.38 eV on average (70% of their mean size), and too low in 16. On the same structures the error was 0.30 eV (55%) in rev-vdW-DF2, 0.28 eV (51%) in RPBE. RPBE has no dispersion term, so can put a state that dispersion binds, as it does a large adsorbed molecule, far too high. The methods' agreement is therefore also counted without it. A value “on a cluster” is a hybrid's on the slab, corrected to the named method on a cluster that is cut from it, and so isn't independent of that hybrid's."], "members": [{"member": "GeH₂* → Ge* + H₂(g)", "r²SCAN+rVV10": 1.6, "CCSD(T) on a cluster": 1.78, "HSE06-D3(BJ)": 1.66, "rev-vdW-DF2": 1.43, "RPBE": 1.47, "ωB97M-V": 1.79}, {"member": "SiH₂* → Si* + H₂(g)", "r²SCAN+rVV10": 1.96, "CCSD(T) on a cluster": 2.14, "HSE06-D3(BJ)": 1.99, "rev-vdW-DF2": 1.84, "RPBE": 1.86, "ωB97M-V": 2.1}, {"member": "SnH₂* → Sn* + H₂(g)", "note": "Its own record lists a doubt.", "r²SCAN+rVV10": 1.56, "CCSD(T) on a cluster": 1.7, "HSE06-D3(BJ)": 1.67, "rev-vdW-DF2": 1.39, "RPBE": 1.48, "ωB97M-V on a cluster": 1.85}], "agreement": {"margin": 0.03, "all methods but CCSD(T) on a cluster and RPBE and ωB97M-V on a cluster": {"on_each_member's_sign": {"agree": 3, "disagree": 0}, "on_each_pair's_order": {"agree": 2, "disagree": 0, "too_close_to_tell": 1}}, "all methods": {"on_each_member's_sign": {"agree": 3, "disagree": 0}, "on_each_pair's_order": {"agree": 2, "disagree": 0, "too_close_to_tell": 1}}, "HSE06-D3(BJ) against r²SCAN+rVV10": {"on_each_member's_sign": {"agree": 3, "disagree": 0}, "on_each_pair's_order": {"agree": 2, "disagree": 0, "too_close_to_tell": 1}, "mean_difference": 0.0667, "mean_absolute_difference_as_percent_of_the_mean_size": 3.9, "mean_absolute_difference_in_changes_between_members_as_percent_of_their_mean_size": 20.0}, "rev-vdW-DF2 against r²SCAN+rVV10": {"on_each_member's_sign": {"agree": 3, "disagree": 0}, "on_each_pair's_order": {"agree": 3, "disagree": 0}, "mean_difference": -0.153, "mean_absolute_difference_as_percent_of_the_mean_size": 9.0, "mean_absolute_difference_in_changes_between_members_as_percent_of_their_mean_size": 12.5}, "ωB97M-V against r²SCAN+rVV10": {"on_each_member's_sign": {"agree": 2, "disagree": 0}, "on_each_pair's_order": {"agree": 1, "disagree": 0}, "mean_difference": 0.165, "mean_absolute_difference_as_percent_of_the_mean_size": 9.3, "mean_absolute_difference_in_changes_between_members_as_percent_of_their_mean_size": 13.9}, "CCSD(T) on a cluster against r²SCAN+rVV10": {"on_each_member's_sign": {"agree": 3, "disagree": 0}, "on_each_pair's_order": {"agree": 3, "disagree": 0}, "mean_difference": 0.167, "mean_absolute_difference_as_percent_of_the_mean_size": 9.8, "mean_absolute_difference_in_changes_between_members_as_percent_of_their_mean_size": 10.0}, "RPBE against r²SCAN+rVV10": {"on_each_member's_sign": {"agree": 3, "disagree": 0}, "on_each_pair's_order": {"agree": 2, "disagree": 0, "too_close_to_tell": 1}, "mean_difference": -0.103, "mean_absolute_difference_as_percent_of_the_mean_size": 6.1, "mean_absolute_difference_in_changes_between_members_as_percent_of_their_mean_size": 12.5}}}, {"quantity": "the largest rise on the whole way from the reactants to the products, any desorption included, in eV", "methods_and_checks": ["Plane-wave PAW DFT on slabs in the DFT code, with no zero-point terms. A learned potential proposed the structures, r²SCAN+rVV10 converged them, and any other method is a single point on those. This sort of step hasn't been checked against measurements. Where 17 of our saddles' energies from the gas were set against experiments, mostly for small molecules on silicon and metals, r²SCAN+rVV10 was off by 0.38 eV on average (70% of their mean size), and too low in 16. On the same structures the error was 0.30 eV (55%) in rev-vdW-DF2, 0.28 eV (51%) in RPBE. RPBE has no dispersion term, so can put a state that dispersion binds, as it does a large adsorbed molecule, far too high. The methods' agreement is therefore also counted without it. A value “on a cluster” is a hybrid's on the slab, corrected to the named method on a cluster that is cut from it, and so isn't independent of that hybrid's."], "members": [{"member": "GeH₂* → Ge* + H₂(g)", "r²SCAN+rVV10": 1.6, "CCSD(T) on a cluster": 1.78, "HSE06-D3(BJ)": 1.66, "rev-vdW-DF2": 1.43, "RPBE": 1.47, "ωB97M-V": 1.79}, {"member": "SiH₂* → Si* + H₂(g)", "r²SCAN+rVV10": 1.96, "CCSD(T) on a cluster": 2.14, "HSE06-D3(BJ)": 1.99, "rev-vdW-DF2": 1.84, "RPBE": 1.86, "ωB97M-V": 2.1}, {"member": "SnH₂* → Sn* + H₂(g)", "note": "Its own record lists a doubt.", "r²SCAN+rVV10": 1.56, "CCSD(T) on a cluster": 1.7, "HSE06-D3(BJ)": 1.67, "rev-vdW-DF2": 1.39, "RPBE": 1.48, "ωB97M-V on a cluster": 1.85}], "agreement": {"margin": 0.03, "all methods but CCSD(T) on a cluster and RPBE and ωB97M-V on a cluster": {"on_each_member's_sign": {"agree": 3, "disagree": 0}, "on_each_pair's_order": {"agree": 2, "disagree": 0, "too_close_to_tell": 1}}, "all methods": {"on_each_member's_sign": {"agree": 3, "disagree": 0}, "on_each_pair's_order": {"agree": 2, "disagree": 0, "too_close_to_tell": 1}}, "HSE06-D3(BJ) against r²SCAN+rVV10": {"on_each_member's_sign": {"agree": 3, "disagree": 0}, "on_each_pair's_order": {"agree": 2, "disagree": 0, "too_close_to_tell": 1}, "mean_difference": 0.0667, "mean_absolute_difference_as_percent_of_the_mean_size": 3.9, "mean_absolute_difference_in_changes_between_members_as_percent_of_their_mean_size": 20.0}, "rev-vdW-DF2 against r²SCAN+rVV10": {"on_each_member's_sign": {"agree": 3, "disagree": 0}, "on_each_pair's_order": {"agree": 3, "disagree": 0}, "mean_difference": -0.153, "mean_absolute_difference_as_percent_of_the_mean_size": 9.0, "mean_absolute_difference_in_changes_between_members_as_percent_of_their_mean_size": 12.5}, "ωB97M-V against r²SCAN+rVV10": {"on_each_member's_sign": {"agree": 2, "disagree": 0}, "on_each_pair's_order": {"agree": 1, "disagree": 0}, "mean_difference": 0.165, "mean_absolute_difference_as_percent_of_the_mean_size": 9.3, "mean_absolute_difference_in_changes_between_members_as_percent_of_their_mean_size": 13.9}, "CCSD(T) on a cluster against r²SCAN+rVV10": {"on_each_member's_sign": {"agree": 3, "disagree": 0}, "on_each_pair's_order": {"agree": 3, "disagree": 0}, "mean_difference": 0.167, "mean_absolute_difference_as_percent_of_the_mean_size": 9.8, "mean_absolute_difference_in_changes_between_members_as_percent_of_their_mean_size": 10.0}, "RPBE against r²SCAN+rVV10": {"on_each_member's_sign": {"agree": 3, "disagree": 0}, "on_each_pair's_order": {"agree": 2, "disagree": 0, "too_close_to_tell": 1}, "mean_difference": -0.103, "mean_absolute_difference_as_percent_of_the_mean_size": 6.1, "mean_absolute_difference_in_changes_between_members_as_percent_of_their_mean_size": 12.5}}}, {"quantity": "the reaction energy, in eV", "methods_and_checks": ["Plane-wave PAW DFT on slabs in the DFT code, with no zero-point terms. A learned potential proposed the structures, r²SCAN+rVV10 converged them, and any other method is a single point on those. This sort of step hasn't been checked against measurements. Where 17 of our saddles' energies from the gas were set against experiments, mostly for small molecules on silicon and metals, r²SCAN+rVV10 was off by 0.38 eV on average (70% of their mean size), and too low in 16. On the same structures the error was 0.30 eV (55%) in rev-vdW-DF2, 0.28 eV (51%) in RPBE. RPBE has no dispersion term, so can put a state that dispersion binds, as it does a large adsorbed molecule, far too high. The methods' agreement is therefore also counted without it. A value “on a cluster” is a hybrid's on the slab, corrected to the named method on a cluster that is cut from it, and so isn't independent of that hybrid's."], "members": [{"member": "GeH₂* → Ge* + H₂(g)", "r²SCAN+rVV10": 0.56, "CCSD(T) on a cluster": 0.57, "HSE06-D3(BJ)": 0.58, "rev-vdW-DF2": 0.3, "RPBE": 0.28, "ωB97M-V": 0.68}, {"member": "SiH₂* → Si* + H₂(g)", "r²SCAN+rVV10": 1.26, "CCSD(T) on a cluster": 1.31, "HSE06-D3(BJ)": 1.27, "rev-vdW-DF2": 1.04, "RPBE": 0.99, "ωB97M-V": 1.38}, {"member": "SnH₂* → Sn* + H₂(g)", "note": "Its own record lists a doubt.", "r²SCAN+rVV10": 0.05, "CCSD(T) on a cluster": -0.05, "HSE06-D3(BJ)": 0.07, "rev-vdW-DF2": -0.18, "RPBE": -0.19, "ωB97M-V on a cluster": 0.15}], "agreement": {"margin": 0.03, "all methods but CCSD(T) on a cluster and RPBE and ωB97M-V on a cluster": {"on_each_member's_sign": {"agree": 2, "disagree": 1}, "on_each_pair's_order": {"agree": 3, "disagree": 0}}, "all methods": {"on_each_member's_sign": {"agree": 2, "disagree": 1}, "on_each_pair's_order": {"agree": 3, "disagree": 0}}, "HSE06-D3(BJ) against r²SCAN+rVV10": {"on_each_member's_sign": {"agree": 3, "disagree": 0}, "on_each_pair's_order": {"agree": 3, "disagree": 0}, "mean_difference": 0.0167, "mean_absolute_difference_as_percent_of_the_mean_size": 2.7, "mean_absolute_difference_in_changes_between_members_as_percent_of_their_mean_size": 0.8}, "rev-vdW-DF2 against r²SCAN+rVV10": {"on_each_member's_sign": {"agree": 2, "disagree": 1}, "on_each_pair's_order": {"agree": 3, "disagree": 0}, "mean_difference": -0.237, "mean_absolute_difference_as_percent_of_the_mean_size": 38.0, "mean_absolute_difference_in_changes_between_members_as_percent_of_their_mean_size": 3.3}, "ωB97M-V against r²SCAN+rVV10": {"on_each_member's_sign": {"agree": 2, "disagree": 0}, "on_each_pair's_order": {"agree": 1, "disagree": 0}, "mean_difference": 0.12, "mean_absolute_difference_as_percent_of_the_mean_size": 13.2, "mean_absolute_difference_in_changes_between_members_as_percent_of_their_mean_size": 0.0}, "CCSD(T) on a cluster against r²SCAN+rVV10": {"on_each_member's_sign": {"agree": 2, "disagree": 1}, "on_each_pair's_order": {"agree": 3, "disagree": 0}, "mean_difference": -0.0133, "mean_absolute_difference_as_percent_of_the_mean_size": 8.6, "mean_absolute_difference_in_changes_between_members_as_percent_of_their_mean_size": 12.4}, "RPBE against r²SCAN+rVV10": {"on_each_member's_sign": {"agree": 2, "disagree": 1}, "on_each_pair's_order": {"agree": 3, "disagree": 0}, "mean_difference": -0.263, "mean_absolute_difference_as_percent_of_the_mean_size": 42.2, "mean_absolute_difference_in_changes_between_members_as_percent_of_their_mean_size": 3.3}}}]}